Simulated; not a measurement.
{"formula": "Cs5P5Se12", "space_group": "P-4", "property": "relaxed structure and ground state", "method": {"name": "HSE06", "program": "VASP 6.6.1", "in_general": "The crystal is relaxed with density functional theory in VASP, a plane-wave PAW code, using HSE06, a hybrid functional with a quarter of exact exchange at short range, with spin. DFT starts from a learned potential's guess (PET-MAD or PET-OMat) where that lies near the starting structure, and from the starting structure too where the guess goes far. A few collinear magnetic orders are tried wherever a moment survives, and the relaxation keeps the starting symmetry unless such an order lowers it. All this is at 0 K, for perfectly ordered crystals, without zero-point energy, spin–orbit coupling, a Hubbard U or long-range dispersion forces. VASP gives the energies, forces and stresses, and our own optimiser moves the atoms and the cell, with the stress corrected for the finite cutoff."}, "structure": {"cell": {"a": 14.253, "c": 7.769}, "sites": [["Cs", "2e", 0, 0, 0.2478], ["Cs", "4h", 0.0324, 0.3188, 0.2529], ["Cs", "4h", 0.3061, 0.3448, 0.7209], ["P", "2g", 0, 0.5, 0.742], ["P", "4h", 0.1107, 0.7412, 0.7452], ["P", "4h", 0.1968, 0.6075, 0.7307], ["Se", "4h", 0.0329, 0.318, 0.7424], ["Se", "4h", 0.1226, 0.5202, 0.9358], ["Se", "4h", 0.1447, 0.8216, 0.5174], ["Se", "4h", 0.1445, 0.8119, 0.9828], ["Se", "4h", 0.1668, 0.5411, 0.4878], ["Se", "4h", 0.34, 0.6261, 0.798]], "relaxed_in": "HSE06", "starting_structure": "a measured one from the Crystallography Open Database", "before_relaxation": {"space_group": "P-4", "cell": {"a": 13.968, "c": 7.546}, "sites": [["Cs", "2e", 0, 0, 0.2477], ["Cs", "4h", 0.0355, 0.324, 0.2544], ["Cs", "4h", 0.3124, 0.3453, 0.7288], ["P", "2g", 0, 0.5, 0.754], ["P", "4h", 0.1125, 0.7436, 0.7463], ["P", "4h", 0.1994, 0.6076, 0.7322], ["Se", "4h", 0.0355, 0.3129, 0.7479], ["Se", "4h", 0.1275, 0.5222, 0.9526], ["Se", "4h", 0.1473, 0.822, 0.5089], ["Se", "4h", 0.1492, 0.8144, 0.991], ["Se", "4h", 0.1651, 0.5356, 0.4867], ["Se", "4h", 0.3466, 0.6302, 0.7868]]}}, "values": {"volume_Å3_per_atom": 35.87, "density_g_per_cm3": 3.72, "formation_energy_eV_per_atom": -0.7, "magnetic_order": "none"}, "measured": ["Measured at 292 K: a = 13.968 Å and c = 7.546 Å (Chung et al., Chemical Communications, 2007; COD 7102351). The relaxed volume is 7.2% larger. In the measured cell, the relaxed fractional coordinates put every atom within 0.15 Å of its measured place."], "notes_on_the_results": {"notes": ["Relaxed Cs₅P₅Se₁₂: space group P-4, 44 atoms in the primitive cell, 35.87 Å³ per atom, 3.72 g/cm³", "Neighbours: Cs1 has 8 Se at 3.75 to 3.96 Å, 2 Cs at 3.85 and 3.92 Å and 2 P at 4.01 Å [2 more Se at 4.56 Å]. Cs2 has 10 Se at 3.70 to 4.13 Å [1 more Se at 4.89 Å]. Cs3 has 9 Se at 3.72 to 4.15 Å [1 more Se at 4.82 Å]. P1 has 4 Se (2 at 2.32 and 2 at 2.64 Å, the nearest two 99° apart). P2 has 3 Se (2 at 2.16 and 1 at 2.21 Å), 1 P at 2.27 Å and 1 Cs at 4.01 Å. P3 has 3 Se (1 at 2.12, 1 at 2.15 and 1 at 2.28 Å) and 1 P at 2.27 Å. Se1 has 2 P at 2.21 and 2.64 Å (102° apart) and 3 Cs (1 at 3.80, 1 at 3.92 and 1 at 3.97 Å). Se2 has 2 P at 2.28 and 2.32 Å (88° apart) and 3 Cs (2 at 3.99 and 1 at 4.03 Å). Se3 and Se4 have 1 P at 2.16 Å and 5 Cs at 3.70 to 4.03 Å. Se5 has 1 P at 2.15 Å and 4 Cs at 3.72 to 4.13 Å. Se6 has 1 P at 2.12 Å and 3 Cs (1 at 3.86, 1 at 4.08 and 1 at 4.15 Å).", "Formation energy: −0.700 eV per atom, from bcc Cs (space group Im-3m), black P (space group Cmce; measured enthalpies usually start from red P or else from white P, which lies higher) and trigonal Se (space group P3_121).", "Magnetism: no moments.", "r²SCAN had relaxed the crystal to 34.83 Å³ per atom.", "Band gap (HSE06): no result, since the search for the band edges couldn't be completed."]}, "run_times": {"this_calculation": ["The learned potential PET-MAD, first guess at the structure, which DFT may not use (44 atoms): 14 s on 4 vCPUs (AMD EPYC).", "VASP, r²SCAN single point, 3 runs (44 atoms): from 9.3 min (4 k-points, spin-polarised, light settings) to 13 min (16 k-points) on 16 vCPUs, summing to 33 min.", "VASP, r²SCAN single point (44 atoms, 2 k-points): 14 min on 4 vCPUs (Intel Xeon).", "The learned potential PET-OMat, finite-difference Hessian to precondition DFT's relaxation, 2 runs (44 atoms): 13 s each on 4 vCPUs (AMD EPYC).", "VASP, r²SCAN relaxation (44 atoms, 4 k-points, 4 steps): 16 min on 16 vCPUs (Intel Xeon).", "VASP, HSE06 relaxation (44 atoms, 2 k-points, 5 steps): 2.5 h on 32 vCPUs (AMD EPYC).", "VASP, r²SCAN single point with band energies (44 atoms, 8 k-points, bands at 17 k-points): 19 min on 16 vCPUs (AMD EPYC).", "Together these used 99 vCPU-hours."]}}